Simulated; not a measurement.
{"series": "A molecule breaks one of a surface atom's bonds (the etchant: F₂; the proton's relay: none; the surface: Si(110), with one H on each top Si atom; the site: 1; the atom's end groups: H; the atom's bonds to the solid: 3; the kind of bond: one to the solid)", "what_changes": "the bond", "about": "These values are gathered from the members' own records, and the series may have further members that aren't given here. A pair of members is compared in the methods that have both. The methods disagree on it if two put it in opposite orders, each by more than any stated margin, and it's otherwise too close to tell if one is within that margin. Signs are counted likewise. A percentage is null where the mean size is within the margin. Agreement between methods doesn't show that they're right.", "quantities": [{"quantity": "the reaction energy, in eV", "methods_and_checks": [{"for": ["to *Si (a back bond)"], "about": "Plane-wave PAW DFT on slabs in VASP 6.6.1, with no zero-point terms. A learned potential proposed the structures, r²SCAN+rVV10 converged them, and any other method is a single point on those. Where 17 saddles from the same search were set against experiments, mostly for small molecules on silicon and metals, r²SCAN+rVV10's energy from the gas was off by 0.38 eV on average (70% of their mean size), and too low in 16. Against seven measured activation energies of eliminations from silanes, halodisilanes and germanes in the gas, r²SCAN+rVV10 with zero-point terms was off by 0.18 eV on average (8%), and missed our mark on the changes between like reactions (0.28 eV off, or about 100% of their mean size). On those molecules ωB97M-V (7%) and CCSD(T) (5%) met our marks. The highest step of one atom's removal didn't predict the measured activation energies of eight whole etches of Si and SiO₂, and missed our mark. Three of those, all by halogens or their atoms, had a stage for which no path to a stable product was found, and the other five were off by 0.8 eV on average (about 80%). These checks, and any counts of repeated searches, are from calculations in our DFT code, another code. The quickest 26 of 28 steps that were searched afresh in both codes had the same sort of outcome, though in one a search found only a part of the path. Their r²SCAN+rVV10 barriers and other energies differed by a mean 0.018 eV (under 2%), and by at most 0.05 eV but for two reaction energies (0.13 and 0.28 eV), whose searches probably found different products. The other 2 weren't compared. RPBE has no dispersion term, so can put a state that dispersion binds, as it does a large adsorbed molecule, far too high. The methods' agreement is therefore also counted without it."}, {"for": ["to *SiH (a chain bond)"], "about": "Plane-wave PAW DFT on slabs in VASP 6.6.1, with no zero-point terms. A learned potential proposed the structures, r²SCAN+rVV10 converged them, and any other method is a single point on those. Where 17 saddles from the same search were set against experiments, mostly for small molecules on silicon and metals, r²SCAN+rVV10's energy from the gas was off by 0.38 eV on average (70% of their mean size), and too low in 16. Against seven measured activation energies of eliminations from silanes, halodisilanes and germanes in the gas, r²SCAN+rVV10 with zero-point terms was off by 0.18 eV on average (8%), and missed our mark on the changes between like reactions (0.28 eV off, or about 100% of their mean size). On those molecules ωB97M-V (7%) and CCSD(T) (5%) met our marks. The highest step of one atom's removal didn't predict the measured activation energies of eight whole etches of Si and SiO₂, and missed our mark. Three of those, all by halogens or their atoms, had a stage for which no path to a stable product was found, and the other five were off by 0.8 eV on average (about 80%). These checks, and any counts of repeated searches, are from calculations in our DFT code, another code. The quickest 26 of 28 steps that were searched afresh in both codes had the same sort of outcome, though in one a search found only a part of the path. Their r²SCAN+rVV10 barriers and other energies differed by a mean 0.018 eV (under 2%), and by at most 0.05 eV but for two reaction energies (0.13 and 0.28 eV), whose searches probably found different products. The other 2 weren't compared. RPBE has no dispersion term, so can put a state that dispersion binds, as it does a large adsorbed molecule, far too high. The methods' agreement is therefore also counted without it. A value “on a cluster” is a hybrid's on the slab, corrected to the named method on a cluster that is cut from it, and so isn't independent of that hybrid's."}], "members": [{"member": "to *Si (a back bond)", "note": "Its own record lists a doubt. A search for the etchant's first reaction there has a record of its own. In the surface after the step F86 lies 2.0 Å under Si49, where it may not get directly from the gas.", "r²SCAN+rVV10": -7.2, "HSE06-D3(BJ)": -6.91, "rev-vdW-DF2": -6.85, "RPBE": -6.41}, {"member": "to *SiH (a chain bond)", "note": "Its own record lists a doubt. A search for the etchant's first reaction there has a record of its own.", "r²SCAN+rVV10": -6.88, "CCSD(T) on a cluster": -6.92, "HSE06-D3(BJ)": -6.66, "rev-vdW-DF2": -6.5, "RPBE": -5.83, "ωB97M-V on a cluster": -7.03}], "agreement": {"margin": 0.03, "all methods but RPBE and CCSD(T) on a cluster and ωB97M-V on a cluster": {"on_each_member's_sign": {"agree": 2, "disagree": 0}, "on_each_pair's_order": {"agree": 1, "disagree": 0}}, "all methods": {"on_each_member's_sign": {"agree": 2, "disagree": 0}, "on_each_pair's_order": {"agree": 1, "disagree": 0}}, "HSE06-D3(BJ) against r²SCAN+rVV10": {"on_each_member's_sign": {"agree": 2, "disagree": 0}, "on_each_pair's_order": {"agree": 1, "disagree": 0}, "mean_difference": 0.255, "mean_absolute_difference_as_percent_of_the_mean_size": 3.6, "mean_absolute_difference_in_changes_between_members_as_percent_of_their_mean_size": 21.9}, "rev-vdW-DF2 against r²SCAN+rVV10": {"on_each_member's_sign": {"agree": 2, "disagree": 0}, "on_each_pair's_order": {"agree": 1, "disagree": 0}, "mean_difference": 0.365, "mean_absolute_difference_as_percent_of_the_mean_size": 5.2, "mean_absolute_difference_in_changes_between_members_as_percent_of_their_mean_size": 9.4}, "RPBE against r²SCAN+rVV10": {"on_each_member's_sign": {"agree": 2, "disagree": 0}, "on_each_pair's_order": {"agree": 1, "disagree": 0}, "mean_difference": 0.92, "mean_absolute_difference_as_percent_of_the_mean_size": 13.1, "mean_absolute_difference_in_changes_between_members_as_percent_of_their_mean_size": 81.2}}}]}